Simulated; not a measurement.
{"material": "amorphous SiO₂/largely crystalline HfO₂ with an oxide layer of 50% La and 50% Pm", "family": "dipole layers between amorphous silica and largely crystalline hafnia", "design": {"dopant": "La", "codopant": "Pm", "share": 50}, "added_cations_1e14_per_cm2": {"La": 3.63, "Pm": 3.63}, "method": "Learned potentials made this structure. NEP89 quenched the two films, and PET-MAD relaxed them, and then, with every mass set to 25 u, melted the middle of the stack at 5000 K, held it at 3200 K for 4.5 ps, cooled it to 1400 K in 9 ps and then to 100 K, and relaxed it. r²SCAN in our DFT code at 500 eV (PAW, Γ point, dipole correction) then relaxed it for up to 12 steps, towards 0.12 eV/Å. Atoms tagged 0 stayed where the potentials put them, and those tagged 2 moved as one body. The undoped stacks' and crystalline oxides' values were calculated beforehand in our DFT code, with the same PAW files. A threshold shift is the vacuum step of a blank, which is the same stack with a layer of HfO₂, less this stack's. The learned potential is poor for open 4f shells, so it melted La in place of Pm, and only the DFT relaxation tells the two apart. There Pm is trivalent, with its 4f electrons held in the core, so their levels are left out of the gap.", "check_against_measurements": "This method missed its check: for six elements, differences between mean shifts were 0.32 V off, where 0.25 was allowed and predicting no change gives 0.44. That supports a large change's direction, and not its size. The other quantities are unchecked. No measured shift was compared for Pm.", "limits": "There is no silicon channel, gate metal or fixed charge, and the layer was put at the interface by hand. The potentials have no explicit long-range electrostatics. PET-MAD's energies favour large dipoles more than r²SCAN's do, so it probably exaggerates differences between layers. The slab's free faces can set its gap. The melt's height is fixed by an assumed volume for each oxide, which the added thickness mostly repeats.", "note": "This is one small glass. Its step scatters from glass to glass by 0.6 to 1.2 V, depending on the layer, so only the mean of many is a prediction. A state's shares are as our DFT code divides it among the atoms, and another division would give other shares.", "caution": "Some of these results are doubtful; see the notes after them.", "zero_of_the_shifts": "The blank only adds HfO₂ to HfO₂, which should shift nothing, yet its vacuum step lies 0.26 ± 0.05 V from that of the stack with no layer, for an unknown cause. So the zero of these shifts is unsure by about that much, and those from the blank were mostly more negative than the measured ones.", "threshold_shift_of_all_cells_V": {"mean": -0.675, "standard_error": 0.064, "cells": 128, "mean_from_the_stack_with_no_layer": -0.411}, "r2SCAN": {"vacuum_step_hafnia_less_silica_eV": -1.311, "slab_gap_eV": 3.527, "highest_filled_state_shares": {"O": 0.95, "Si": 0.03, "Hf": 0.0, "Pm": 0.0, "La": 0.01}, "lowest_empty_state_shares": {"O": 0.39, "Si": 0.0, "Hf": 0.61, "Pm": 0.0, "La": 0.0}, "threshold_shift_V": -0.53, "largest_force_left_eV_per_angstrom": 0.373, "dopants": {"La": {"effective_coordination_number": 5.4, "oxygen_bond_angstrom": 2.423, "share_of_its_oxygens_on_Si": 0.68, "share_of_its_oxygens_on_Hf": 0.36}, "Pm": {"effective_coordination_number": 5.01, "oxygen_bond_angstrom": 2.347, "share_of_its_oxygens_on_Si": 0.68, "share_of_its_oxygens_on_Hf": 0.37}}, "Si_O_Si_bridges": 37, "oxygens_on_one_Si": 21, "O_O_bonds": 0}, "structure_from_the_learned_potentials": {"cell_angstrom": [10.5, 10.5, 30.0], "elements": "O Si O Si O O Si Si O Si O Si O O O O Si O O O O Si Si O O O Si O O O O O Si O O O O Si O O O O Si O O Si Si Si O O O Si O O Si O O O O O O Si Si O O O O O Si Si Si Si O Hf O O Hf O O O Hf Hf O O O Hf O Hf O Hf O O Hf O O O O Hf O O O O O Hf Hf O O Hf Hf O O Hf Hf O Hf O O Hf O O O O O O O O Hf O Hf O Hf O O O O O O Hf O O O Hf Hf Hf O O Pm Pm O La La Pm O O La O O O La Pm O O O O", "tags": "00111000011111000101011110011001010101110110101111110011011000000000001111222222211212111121222212111111212122222222212111122221112212121111211111111111111111111111", "positions_angstrom": [[10.264, 2.8, 5.747], [2.263, 7.018, 7.291], [5.524, 5.326, 12.739], [2.193, 7.998, 17.158], [4.347, 8.752, 10.231], [3.798, 2.827, 8.536], [10.419, 5.594, 7.787], [8.931, 3.667, 6.256], [3.517, 6.931, 6.288], [5.978, 4.44, 16.08], [5.291, 0.435, 11.312], [3.413, 3.123, 10.107], [0.875, 6.068, 11.837], [5.85, 9.751, 15.496], [2.628, 7.058, 8.872], [5.298, 7.05, 8.112], [6.586, 6.3, 8.704], [6.94, 9.012, 10.739], [7.691, 7.498, 8.769], [8.934, 6.635, 10.989], [1.378, 5.684, 7.108], [10.412, 0.385, 12.831], [7.278, 9.275, 16.11], [9.146, 2.389, 10.193], [0.743, 0.194, 11.374], [4.754, 1.205, 6.595], [3.985, 2.627, 6.932], [7.348, 2.775, 12.1], [9.748, 1.85, 12.747], [5.816, 10.239, 8.565], [1.142, 0.468, 6.377], [5.764, 5.239, 18.976], [9.658, 3.0, 8.817], [2.465, 6.974, 15.937], [2.437, 2.69, 6.383], [2.648, 4.559, 13.143], [10.167, 6.987, 8.563], [9.783, 5.802, 12.166], [4.729, 3.996, 10.652], [9.575, 0.086, 18.906], [7.506, 3.908, 5.469], [1.862, 8.519, 10.871], [5.678, 9.823, 10.21], [3.308, 9.922, 7.687], [3.69, 8.725, 17.318], [5.055, 7.336, 6.525], [0.677, 9.52, 10.278], [9.071, 7.528, 9.617], [6.199, 6.026, 10.246], [1.087, 0.371, 13.94], [9.685, 8.905, 10.191], [5.082, 5.474, 11.25], [1.452, 8.335, 6.783], [1.031, 9.946, 8.783], [3.141, 7.733, 10.232], [2.212, 4.23, 10.403], [5.306, 8.948, 6.301], [3.526, 6.339, 11.184], [9.24, 6.357, 13.557], [5.923, 6.235, 5.659], [10.247, 4.506, 8.969], [1.723, 9.815, 7.362], [6.281, 4.722, 6.23], [6.855, 5.044, 7.72], [4.933, 3.802, 6.302], [8.547, 2.899, 7.638], [9.44, 5.187, 6.565], [0.447, 2.175, 8.232], [0.943, 2.064, 6.662], [4.836, 10.209, 7.26], [2.195, 5.154, 11.746], [8.892, 2.793, 11.762], [5.986, 3.146, 15.074], [0.543, 9.175, 19.341], [0.614, 6.385, 24.467], [0.609, 8.827, 24.529], [9.363, 2.439, 24.106], [2.36, 6.434, 22.509], [4.109, 6.384, 24.466], [2.361, 1.187, 22.525], [2.36, 7.68, 24.098], [4.149, 3.817, 18.969], [6.202, 5.897, 15.418], [9.36, 9.159, 22.716], [0.21, 5.264, 16.625], [5.863, 2.439, 24.106], [4.251, 0.013, 20.872], [5.95, 1.457, 20.408], [0.604, 0.082, 20.905], [2.235, 6.302, 20.319], [5.857, 6.438, 22.508], [4.16, 2.565, 20.634], [0.613, 5.022, 22.991], [2.361, 3.905, 22.709], [7.612, 8.827, 24.531], [0.611, 3.584, 24.525], [7.639, 0.083, 20.727], [9.36, 7.683, 24.099], [9.186, 2.817, 18.687], [3.855, 7.625, 20.301], [8.068, 8.413, 15.012], [7.341, 4.331, 17.008], [3.997, 5.193, 20.83], [9.492, 6.512, 20.429], [4.111, 10.274, 23.007], [0.849, 2.476, 19.924], [9.364, 6.435, 22.512], [0.348, 3.975, 18.343], [7.612, 10.275, 23.009], [5.862, 3.91, 22.712], [7.612, 1.142, 24.484], [2.361, 2.437, 24.107], [0.611, 10.274, 23.007], [9.365, 3.905, 22.707], [7.614, 5.021, 22.988], [0.614, 1.14, 24.483], [4.109, 8.825, 24.527], [9.477, 1.517, 20.319], [4.112, 1.139, 24.482], [5.98, 2.699, 18.719], [0.686, 7.733, 20.768], [1.761, 7.374, 18.594], [9.228, 5.372, 18.758], [5.862, 9.163, 22.719], [7.614, 3.584, 24.521], [5.862, 1.191, 22.525], [5.86, 7.681, 24.098], [2.396, 10.113, 19.147], [7.718, 9.542, 18.837], [6.234, 8.284, 19.759], [4.111, 5.021, 22.99], [2.36, 9.16, 22.716], [7.604, 5.546, 20.799], [9.362, 1.186, 22.526], [9.156, 8.113, 19.258], [7.609, 6.387, 24.462], [7.819, 0.042, 16.956], [2.498, 1.336, 20.262], [0.524, 5.176, 20.786], [5.801, 0.107, 18.753], [4.11, 3.582, 24.523], [7.563, 4.059, 19.094], [4.333, 9.253, 19.259], [5.658, 6.53, 20.452], [7.644, 2.667, 20.663], [1.09, 2.892, 16.805], [4.678, 7.699, 15.114], [5.321, 1.366, 16.602], [0.992, 9.101, 17.056], [3.222, 10.474, 12.57], [8.639, 6.306, 16.169], [5.334, 2.812, 12.818], [4.172, 8.612, 13.269], [3.31, 1.988, 18.328], [7.76, 8.266, 12.687], [7.171, 8.147, 17.314], [3.6, 1.171, 15.012], [3.23, 1.97, 11.171], [1.68, 0.793, 16.208], [2.134, 4.657, 15.606], [2.304, 4.766, 18.794], [9.332, 9.739, 12.932], [4.486, 4.237, 16.818], [9.562, 4.247, 11.941]]}, "structure_after_r2SCAN": {"cell_angstrom": [10.5, 10.5, 30.0], "elements": "O Si O Si O O Si Si O Si O Si O O O O Si O O O O Si Si O O O Si O O O O O Si O O O O Si O O O O Si O O Si Si Si O O O Si O O Si O O O O O O Si Si O O O O O Si Si Si Si O Hf O O Hf O O O Hf Hf O O O Hf O Hf O Hf O O Hf O O O O Hf O O O O O Hf Hf O O Hf Hf O O Hf Hf O Hf O O Hf O O O O O O O O Hf O Hf O Hf O O O O O O Hf O O O Hf Hf Hf O O Pm Pm O La La Pm O O La O O O La Pm O O O O", "tags": "00111000011111000101011110011001010101110110101111110011011000000000001111222222211212111121222212111111212122222222212111122221112212121111211111111111111111111111", "positions_angstrom": [[10.264, 2.8, 5.747], [2.263, 7.018, 7.291], [5.439, 5.106, 12.712], [2.345, 7.943, 16.658], [4.364, 8.738, 10.209], [3.798, 2.827, 8.536], [10.419, 5.594, 7.787], [8.931, 3.667, 6.256], [3.517, 6.931, 6.288], [6.153, 4.437, 15.637], [5.358, 0.42, 11.275], [3.426, 3.077, 10.09], [0.831, 6.003, 11.627], [6.403, 9.505, 14.593], [2.628, 7.058, 8.872], [5.298, 7.05, 8.112], [6.586, 6.3, 8.704], [6.974, 8.982, 10.698], [7.691, 7.498, 8.769], [8.887, 6.678, 10.931], [1.378, 5.684, 7.108], [10.607, 0.591, 12.776], [7.615, 9.248, 15.642], [9.183, 2.347, 10.179], [0.856, 0.223, 11.323], [4.754, 1.205, 6.595], [3.985, 2.627, 6.932], [7.497, 2.414, 12.178], [10.174, 2.146, 12.673], [5.816, 10.239, 8.565], [1.142, 0.468, 6.377], [5.91, 5.163, 18.494], [9.658, 3.0, 8.817], [2.704, 6.883, 15.507], [2.437, 2.69, 6.383], [2.556, 4.514, 13.019], [10.167, 6.987, 8.563], [9.751, 5.817, 12.031], [4.767, 3.931, 10.57], [9.66, -0.005, 18.399], [7.506, 3.908, 5.469], [1.878, 8.486, 10.866], [5.713, 9.787, 10.183], [3.308, 9.922, 7.687], [3.83, 8.741, 16.79], [5.055, 7.336, 6.525], [0.716, 9.518, 10.279], [9.07, 7.568, 9.594], [6.18, 6.006, 10.243], [1.28, 0.38, 13.857], [9.714, 8.919, 10.223], [5.077, 5.389, 11.227], [1.452, 8.335, 6.783], [1.031, 9.946, 8.783], [3.165, 7.704, 10.236], [2.212, 4.164, 10.308], [5.306, 8.948, 6.301], [3.519, 6.262, 11.121], [9.353, 6.417, 13.442], [5.923, 6.235, 5.659], [10.247, 4.506, 8.969], [1.723, 9.815, 7.362], [6.281, 4.722, 6.23], [6.855, 5.044, 7.72], [4.933, 3.802, 6.302], [8.547, 2.899, 7.638], [9.44, 5.187, 6.565], [0.447, 2.175, 8.232], [0.943, 2.064, 6.662], [4.836, 10.209, 7.26], [2.163, 5.116, 11.616], [8.975, 2.759, 11.751], [6.135, 3.067, 14.743], [0.644, 9.092, 18.807], [0.725, 6.309, 23.954], [0.72, 8.75, 24.015], [9.475, 2.362, 23.593], [2.471, 6.358, 21.995], [4.221, 6.308, 23.952], [2.472, 1.11, 22.011], [2.471, 7.604, 23.584], [4.299, 3.771, 18.461], [6.448, 5.907, 15.036], [9.472, 9.083, 22.202], [0.434, 5.217, 16.258], [5.974, 2.362, 23.593], [4.338, -0.062, 20.374], [6.049, 1.394, 19.902], [0.715, -0.014, 20.388], [2.368, 6.229, 19.809], [5.969, 6.362, 21.994], [4.294, 2.512, 20.143], [0.724, 4.945, 22.477], [2.472, 3.828, 22.196], [7.723, 8.751, 24.017], [0.723, 3.507, 24.012], [7.732, -0.014, 20.237], [9.472, 7.606, 23.586], [9.33, 2.735, 18.214], [3.985, 7.555, 19.815], [8.849, 8.51, 14.964], [7.497, 4.257, 16.574], [4.131, 5.124, 20.325], [9.606, 6.437, 19.921], [4.222, 10.197, 22.493], [0.975, 2.389, 19.465], [9.475, 6.358, 21.998], [0.497, 3.906, 17.87], [7.724, 10.198, 22.496], [5.974, 3.833, 22.198], [7.724, 1.065, 23.97], [2.473, 2.36, 23.593], [0.722, 10.197, 22.494], [9.476, 3.828, 22.194], [7.726, 4.945, 22.475], [0.726, 1.063, 23.97], [4.22, 8.749, 24.014], [9.603, 1.425, 19.804], [4.224, 1.063, 23.969], [6.104, 2.611, 18.176], [0.789, 7.656, 20.229], [1.964, 7.328, 18.11], [9.353, 5.285, 18.288], [5.974, 9.087, 22.206], [7.726, 3.507, 24.008], [5.973, 1.114, 22.011], [5.972, 7.605, 23.584], [2.498, 10.098, 18.607], [7.782, 9.461, 18.383], [6.339, 8.218, 19.277], [4.222, 4.944, 22.476], [2.471, 9.083, 22.202], [7.724, 5.466, 20.311], [9.473, 1.109, 22.012], [9.242, 8.016, 18.708], [7.721, 6.31, 23.948], [7.784, 0.108, 16.528], [2.628, 1.284, 19.78], [0.649, 5.107, 20.278], [5.871, 0.043, 18.273], [4.222, 3.506, 24.009], [7.706, 3.974, 18.602], [4.424, 9.185, 18.769], [5.78, 6.455, 19.956], [7.741, 2.565, 20.16], [1.289, 2.822, 16.383], [4.917, 7.613, 14.898], [5.763, 1.265, 16.12], [1.127, 9.018, 16.583], [3.325, 10.315, 12.506], [8.905, 6.277, 15.833], [5.41, 2.613, 12.579], [4.095, 8.361, 13.09], [3.457, 1.937, 17.847], [7.977, 8.501, 12.641], [7.135, 8.19, 16.797], [4.013, 1.048, 14.651], [3.302, 1.942, 11.176], [2.096, 0.74, 16.048], [2.374, 4.607, 15.298], [2.458, 4.692, 18.314], [9.304, 10.197, 12.853], [4.62, 4.338, 16.339], [9.294, 4.328, 11.822]]}, "notes_on_the_results": {"known_limit": "Where our DFT code holds a lanthanide's 4f shell in the core, it uses pslibrary's PAW files with an added f projector. That projector was set by agreement with VASP, so a repeat in VASP isn't wholly independent. "}, "run_times": ["melt and quench of 2 cells with the learned potential PET-MAD, 64 runs (164 atoms): 2,078 to 4,706 s each on 4 vCPUs (AMD EPYC, Intel Xeon).", "r²SCAN relaxation in our DFT code, 128 runs (164 atoms): 149 to 1,070 s each on 16 vCPUs (AMD EPYC, Intel Xeon).", "HSE06 single point in our DFT code, 4 runs (164 atoms): 526 to 915 s each on 16 vCPUs (AMD EPYC, Intel Xeon)."]}